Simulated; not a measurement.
{"formula": "La2Ir3AuSi4", "space_group": "P-4m2", "property": "Bader charges", "method": {"name": "r²SCAN, with Bader's analysis of the density", "program": "our DFT code", "known_error": "In our tests on over 100 crystals, our DFT code's and VASP's mean charges of an element differed by 0.01 e in the median, and by about 0.3 e at most, in perchlorates, where our DFT code's match a calculation with all the electrons."}, "notes": ["Sites are numbered by element in the order of the structure's list, and are given only where an element's atoms differ by 0.05 e or more.", "A Bader charge is not an oxidation state: in a salt it's usually smaller, and in an alloy it also counts how the atoms share the space.", "Our own script averages the atoms' charges, and gives any maximum of the density on a bond between two like atoms of a non-metal or metalloid to those atoms.", "Electrons between the atoms, as in an electride, count as an atom's unless the density has a maximum there.", "The values leave out spin–orbit coupling."], "values": {"mean_charges_e": {"La": 1.61, "Ir": -1.7, "Au": -0.89, "Si": 0.69}, "charges_of_unlike_sites_e": {"Ir1": -1.16, "Ir2": -1.97, "Si1": 0.8, "Si2": 0.78, "Si3": 0.59}, "mean_basin_volumes_Å3": {"La": 19.7, "Ir": 23.5, "Au": 21.2, "Si": 12.6}}, "structure": {"cell": {"a": 4.267, "c": 9.962}, "sites": [["La", "2g", 0, 0.5, 0.2598], ["Ir", "1a", 0, 0, 0], ["Ir", "2g", 0, 0.5, 0.6218], ["Au", "1b", 0.5, 0.5, 0], ["Si", "1c", 0.5, 0.5, 0.5], ["Si", "1d", 0, 0, 0.5], ["Si", "2g", 0, 0.5, 0.8627]], "relaxed_in": "r²SCAN", "starting_structure": "a calculated one from the Alexandria database"}, "ground_state": {"method": "r²SCAN", "program": "our DFT code", "energy_above_hull_meV_per_atom": 71, "magnetic_order": "none"}, "run_times": {"this_property": ["Our DFT code, r²SCAN single point with Bader charges (10 atoms, 486 k-points): 43 s on 4 vCPUs (AMD EPYC)."]}}